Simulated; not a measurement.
{"formula": "SrAl2As2", "space_group": "R-3m", "property": "refractive index and optical absorption", "method": {"name": "r²SCAN+rVV10 by independent particles, moved to HSE06's gap, without excitons, local fields, phonons or spin–orbit coupling", "program": "dft", "known_error": "In our tests on 54 crystals with direct gaps over 1.2 eV, it missed the refractive index measured below the gap by 3% on average, while Abbe numbers were about a quarter too high, and absorption near the edge was often only half the measured."}, "notes": ["Coordinates of k are in the reciprocal axes of the conventional cell."], "caution": "Some of these results are doubtful; see the notes after them.", "structure": {"cell": {"a": 4.035, "c": 26.136}, "sites": [["Sr", "3a", 0, 0, 0], ["Al", "6c", 0, 0, 0.4511], ["As", "6c", 0, 0, 0.2538]], "relaxed_in": "r²SCAN+rVV10", "starting_structure": "a calculated one from the Alexandria database"}, "values": {"refractive_index_at_long_wavelengths": 3.13, "electronic_permittivity": 9.77, "refractive_index_at_589_nm": 3.84, "refractive_index_at_589_nm_by_polarisation": {"across c": 3.66, "along c": 4.2}, "birefringence_at_long_wavelengths": 0.099, "birefringence_at_589_nm": 0.54, "abbe_number": null, "onset_of_direct_absorption_at_1_per_μm_eV": 1.68, "onset_above_band_gap_eV": 1.09, "onset_of_direct_absorption_at_10_per_μm_eV": 2.3, "direct_absorption_at_589_nm_per_μm": 6.4, "efficiency_of_an_ideal_solar_cell_0.5_μm_thick_by_direct_absorption_percent": 7.5}, "ground_state": {"method": "r²SCAN+rVV10", "program": "dft", "energy_above_hull_meV_per_atom": 47, "magnetic_order": "none"}, "notes_on_the_results": {"notes": ["Every transition is moved up by 0.18 eV, which makes the least direct gap 1.26 eV, as in HSE06. The band gap in HSE06 is 0.59 eV, and without phonons nothing is absorbed between the two.", "The transition across r²SCAN+rVV10's least direct gap, at the zone-boundary point k = (0, 0, 1.5), is allowed: its Kane energy 2|p|²/m is 2.64 eV, as a mean over polarisations (0.00 across c and 7.9 along c).", "Direct absorption that is under 1 per μm, but can still matter in a thick piece, begins at the least direct gap of 1.26 eV.", "Some polarisation reaches 1 per μm at 1.34 eV, and at 2.04 eV all of them do, a spread of 0.71 eV. By axis, it is first reached at 2.04 eV across c and 1.34 eV along c.", "Up to 8 eV, the mean ε₂, smoothed by 0.1 eV, has peaks of 17 at 3.7 eV and 20 at 4.7 eV.", "Light of 589 nm lies above the direct gap, so the index there is the real part of a complex one, which we haven't tested and which can change fast with the wavelength. The mean index rises by 0.3872 from 656 to 486 nm, for an Abbe number of 7.3, which doesn't count, since the crystal absorbs at or near those wavelengths.", "Sunlight (AM1.5G) offers 62.7 mA/cm² above the band gap of 0.59 eV, of which a film 500 nm thick on a mirror, with no reflection at its front, absorbs 27.0 by direct transitions. With only the radiative loss of a perfect absorber with that gap, a film's efficiency would be 7.5%. With so indirect a gap a real film also absorbs with a phonon's help, as silicon does, and could be far more efficient.", "The onsets share the error of HSE06's gap. In our tests on 27 semiconductors to which it gave under 1 eV, HSE06 missed the measured gap by 0.2 eV on average.", "The remaining notes are on the crystal's structure and ground state.", "Another structure of this formula, one built by analogy with a form of SrGa₂As₂, in space group P2/m, lies 7 meV per atom below the crystal.", "In r²SCAN+rVV10, a gap as narrow as this crystal's is often half the real one, or less."]}, "run_times": {"this_property": ["HSE06 single point with band energies (5 atoms, 121 k-points, bands at 3 k-points): 11 s on 16 vCPUs (AMD EPYC).", "r²SCAN+rVV10 single point with independent-particle optics (5 atoms, 338 k-points, 169-point k-mesh for the optics, 52 bands, k·p interpolation between the k-points): 16 s on 4 vCPUs (AMD EPYC).", "r²SCAN+rVV10 single point with independent-particle optics (5 atoms, 338 k-points, 1 k-point for the optics, 14 empty bands): 9 s on 4 vCPUs (AMD EPYC).", "Together these used 4.6 vCPU-minutes."]}}